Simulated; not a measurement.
{"title": "The residual resistivity of Mo (bcc) with N between the sites, 6.0 for each 100 of all its sites", "composition, at.%": {"Mo": 94.3, "N": 5.7}, "the perfect crystal": "Mo (bcc), Im-3m (229)", "series": ["The residual resistivity of Mo (bcc) with N between the sites", "The residual resistivity of Mo (bcc) with defects, about 6 for each 100 of all the crystal's sites", "The residual resistivity of conductors with N between the sites, about 6 for each 100 of all the crystal's sites"], "method": "The Kubo–Greenwood formula, summed by our own script on the levels and velocities of plane-wave PAW DFT in VASP 6.6.1, in r²SCAN, PBEsol and LDA, all on structures that PBEsol relaxed at 520 eV on 2×2×2 k-points. Each method has one self-consistent run on each cell, on 8 other inequivalent k-points, at 400 eV, with a Gaussian smearing of 0.1 eV and the PBE PAW datasets N and Mo. The runs have no spin, and no moments were tried. A periodic cell conducts perfectly by itself, so each one's conductivity, as a mean over directions, was summed with an added scattering rate η of 0.1 to 0.5 eV (a Lorentzian's half width), and fitted to 1/(ρ + aη) + cη. The result is the cells' mean ρ, and the extrapolation is our own. The atoms are at rest, so it leaves out phonons, as well as grain boundaries, surfaces, spin–orbit coupling and localisation beyond the cell.", "structures found by": "Three supercells of different shapes each had 200 Mo sites. In each, 12 N atoms were put at random, but at least 2.45 Å apart, on images of one place. That place is the lowest that the learned potential PET-MAD found for a lone one, by relaxing it from 3 holes and points between neighbours. Each cell was shaken and relaxed on PET-MAD, and PBEsol then relaxed its atoms and its cell. The disorder is frozen in, and wasn't annealed. We didn't calculate whether the crystal would hold so much, or would hold it in this form, so a real film may instead have other defects, clusters or a second phase.", "our tests": "We compared about 680 of our results with about 3 defects for each 100 sites, in PBEsol, with the dilute limit by another method and program, which they needn't match exactly. In hosts with ample carriers, about 530 defects with no spin gave a median of 0.99 times that limit, with four fifths between 0.78 and 1.22 times, and all between 0.3 and 2.5. Another 70 weak scatterers, whose limit is under 5 µΩ·cm, gave 0.8 to 2.3 times, and 34 that were run with spin 0.2 to 1.9. In semimetals and other hosts with few carriers, 46 gave 0.1 to 3.3 times. That leaves out the cases that we call unresolved and ten whose guests lay in another place, and no larger amount was compared. The functionals share these errors, so their spread is no bound on them.", "lab check": "This method narrowly passed its lab check on crystals. r²SCAN (or PBEsol, for three with moments) was off by a factor of 1.32 on average, where our limit for passing is 1.35, against the measured residual resistivities of 21 crystals with 2 to 26% of vacancies or solutes. It gave 0.6 to 1.3 times the measured value, but 3.5 times for one nitride whose perfect crystal is unstable. It put in the right order all ten pairs that differ only in amount, and whose measured values differ by over 20%. None had interstitials or exchanged atoms, and none was of NiAl, TiN, Ru, Mo, Rh or Ir.", "results": {"r²SCAN": {"the residual resistivity, in µΩ·cm": 35.9, "the same from each cell alone, µΩ·cm": [39.0, 32.0, 36.6], "the same from η of 0.2 to 0.6 eV, µΩ·cm": 37.3, "the same for the perfect crystal, which should give zero, µΩ·cm": 0.1, "states at the Fermi level, per eV and atom": 0.63, "the perfect crystal's states there": 0.52}, "PBEsol": {"the residual resistivity, in µΩ·cm": 34.6, "the same from each cell alone, µΩ·cm": [36.9, 31.2, 35.7], "the same from η of 0.2 to 0.6 eV, µΩ·cm": 36.0, "the same for the perfect crystal, which should give zero, µΩ·cm": 0.1, "states at the Fermi level, per eV and atom": 0.68, "the perfect crystal's states there": 0.57}, "LDA": {"the residual resistivity, in µΩ·cm": 34.2, "the same from each cell alone, µΩ·cm": [36.5, 31.0, 35.1], "the same from η of 0.2 to 0.6 eV, µΩ·cm": 35.5, "the same for the perfect crystal, which should give zero, µΩ·cm": 0.1, "states at the Fermi level, per eV and atom": 0.68, "the perfect crystal's states there": 0.57}}, "the methods' range, as % of their mean": 5, "the resistivity over the number of defects for each 100 of all the sites, µΩ·cm": {"r²SCAN": 6.0, "PBEsol": 5.8, "LDA": 5.7}, "each element's rough share of the states at the Fermi level within the atoms' spheres, in r²SCAN, %": {"Mo": 99, "N": 1}, "the relaxed cells, in PBEsol": {"density, g/cm³": 10.3, "the perfect crystal's density, g/cm³": 10.5, "swelling over the perfect crystal with as many sites, % by volume (unsure by 0.5 points or more)": 2.9, "a guest's mean number of host atoms within 1.25 times its distance from the second nearest": {"Mo": 6.0}, "the largest principal strain of any cell against the perfect crystal, at equal volumes, % (unsure by up to 2 points)": 0.7, "rms move of the atoms from their sites, Å": 0.16, "shortest and typical distance from an atom of the first element to the nearest of the second, Å": {"N–N": [2.78, 3.94], "N–Mo": [1.92, 1.96], "Mo–Mo": [2.45, 2.64]}}, "the first cell": {"vectors, Å": [[-3.179, -6.272, -12.607], [3.182, -12.526, 6.294], [-14.289, -1.559, 4.719]], "atoms, Å": [["N", -3.22, -12.6, -1.57], ["N", -15.87, -10.95, -4.83], ["N", -1.6, -9.37, 1.57], ["N", -7.95, -18.77, -3.14], ["N", -6.35, -6.24, 1.61], ["N", -9.52, -7.84, -1.54], ["N", -11.1, -15.64, 6.22], ["N", -3.21, -9.38, -4.77], ["N", -9.5, -7.85, 6.33], ["N", -4.75, -14.06, -6.35], ["N", -11.14, -12.52, 0.03], ["N", -11.14, -12.56, 3.08], ["Mo", -9.9, -18.76, -3.11], ["Mo", -7.93, -17.27, -4.67], ["Mo", -6.32, -15.63, -6.29], ["Mo", -5.99, -18.78, -3.13], ["Mo", -4.73, -17.21, -4.73], ["Mo", -3.22, -15.6, -6.37], ["Mo", -1.59, -14.09, -7.98], ["Mo", -1.59, -17.19, -4.79], ["Mo", -14.2, -14.11, -4.81], ["Mo", -12.61, -12.16, -6.34], ["Mo", -14.32, -17.22, -1.64], ["Mo", -12.73, -15.69, -3.16], ["Mo", -11.14, -14.09, -4.72], ["Mo", -9.48, -12.52, -6.15], ["Mo", -7.94, -10.94, -7.81], ["Mo", -6.46, -9.38, -9.5], ["Mo", -4.82, -7.76, -11.12], ["Mo", -12.73, -18.77, -0.04], ["Mo", -11.18, -17.16, -1.55], ["Mo", -9.58, -15.63, -3.11], ["Mo", -7.96, -14.12, -4.68], ["Mo", -6.3, -12.57, -6.28], ["Mo", -4.83, -10.97, -7.98], ["Mo", -3.54, -9.35, -9.63], ["Mo", -7.96, -17.27, -1.59], ["Mo", -6.35, -15.69, -3.09], ["Mo", -4.82, -14.15, -4.4], ["Mo", -3.21, -12.57, -6.47], ["Mo", -1.56, -10.93, -8.03], ["Mo", -4.73, -17.2, -1.54], ["Mo", -3.14, -15.7, -3.17], ["Mo", -1.59, -14.12, -4.81], ["Mo", 0.0, -15.67, -3.19], ["Mo", -15.89, -9.4, -6.33], ["Mo", -14.36, -7.82, -7.86], ["Mo", -13.92, -10.87, -4.72], ["Mo", -12.66, -9.23, -6.33], ["Mo", -11.1, -7.76, -7.9], ["Mo", -14.36, -14.1, -1.68], ["Mo", -12.68, -12.52, -3.14], ["Mo", -10.96, -10.92, -4.64], ["Mo", -9.5, -9.37, -6.25], ["Mo", -7.91, -7.84, -7.85], ["Mo", -6.27, -6.25, -9.48], ["Mo", -12.75, -15.65, -0.03], ["Mo", -11.13, -14.04, -1.51], ["Mo", -9.49, -12.52, -3.09], ["Mo", -7.89, -10.96, -4.69], ["Mo", -6.36, -9.42, -6.34], ["Mo", -4.83, -7.78, -7.94], ["Mo", -3.19, -6.24, -9.51], ["Mo", -11.14, -17.17, 1.57], ["Mo", -9.51, -15.64, 0.0], ["Mo", -7.89, -14.14, -1.56], ["Mo", -6.37, -12.53, -3.13], ["Mo", -4.76, -10.9, -4.77], ["Mo", -3.21, -9.41, -6.73], ["Mo", -15.88, -9.38, -3.28], ["Mo", -7.93, -17.25, 1.56], ["Mo", -6.35, -15.69, 0.02], ["Mo", -4.74, -14.1, -1.47], ["Mo", -3.15, -12.53, -3.52], ["Mo", -1.74, -10.89, -4.87], ["Mo", -3.19, -15.72, 0.03], ["Mo", -1.67, -14.11, -1.58], ["Mo", -0.1, -12.58, -3.22], ["Mo", -0.05, -15.73, -0.05], ["Mo", -14.29, -7.76, -4.75], ["Mo", -12.75, -6.2, -6.29], ["Mo", -14.3, -10.91, -1.65], ["Mo", -12.68, -9.36, -3.15], ["Mo", -11.11, -7.8, -4.74], ["Mo", -9.51, -6.27, -6.26], ["Mo", -13.12, -12.53, -0.04], ["Mo", -11.13, -11.01, -1.48], ["Mo", -9.51, -9.38, -3.07], ["Mo", -7.88, -7.85, -4.73], ["Mo", -6.34, -6.28, -6.34], ["Mo", -4.77, -4.69, -7.91], ["Mo", -12.8, -15.67, 3.1], ["Mo", -11.15, -14.07, 1.56], ["Mo", -9.15, -12.5, 0.02], ["Mo", -7.85, -10.96, -1.56], ["Mo", -6.28, -9.44, -3.16], ["Mo", -4.72, -7.88, -4.77], ["Mo", -3.19, -6.28, -6.39], ["Mo", -9.48, -15.67, 3.12], ["Mo", -7.86, -14.14, 1.59], ["Mo", -6.25, -12.56, 0.07], ["Mo", -4.74, -11.04, -1.53], ["Mo", -3.12, -9.4, -2.81], ["Mo", -1.65, -7.85, -4.78], ["Mo", -6.32, -15.72, 3.17], ["Mo", -4.79, -14.17, 1.68], ["Mo", -3.23, -12.61, 0.39], ["Mo", -1.73, -11.08, -1.54], ["Mo", -0.09, -9.35, -3.13], ["Mo", -1.67, -14.26, 1.62], ["Mo", -0.09, -12.61, 0.01], ["Mo", 1.24, -14.14, 1.54], ["Mo", -15.9, -6.25, -3.2], ["Mo", -14.42, -7.79, -1.61], ["Mo", -12.75, -6.23, -3.18], ["Mo", -12.79, -9.39, 0.01], ["Mo", -11.48, -7.84, -1.54], ["Mo", -9.51, -6.33, -3.13], ["Mo", -7.95, -4.74, -4.72], ["Mo", -13.12, -12.54, 3.14], ["Mo", -11.12, -11.02, 1.57], ["Mo", -9.47, -9.33, -0.01], ["Mo", -7.57, -7.89, -1.63], ["Mo", -6.29, -6.29, -3.29], ["Mo", -4.76, -4.77, -4.77], ["Mo", -11.12, -14.12, 4.66], ["Mo", -9.16, -12.57, 3.17], ["Mo", -7.86, -10.91, 1.6], ["Mo", -6.26, -9.43, 0.03], ["Mo", -4.65, -7.84, -1.57], ["Mo", -3.16, -6.26, -3.19], ["Mo", -1.62, -4.73, -4.76], ["Mo", -12.33, -3.17, -0.03], ["Mo", -7.81, -14.14, 4.72], ["Mo", -6.23, -12.54, 3.22], ["Mo", -4.78, -10.96, 1.67], ["Mo", -3.14, -9.38, 0.15], ["Mo", -1.55, -7.76, -1.58], ["Mo", -4.73, -14.11, 4.8], ["Mo", -3.17, -12.58, 3.32], ["Mo", -1.56, -11.32, 1.68], ["Mo", -0.08, -9.37, 0.04], ["Mo", -1.58, -14.11, 4.75], ["Mo", 0.0, -12.58, 3.21], ["Mo", 1.55, -11.01, 1.55], ["Mo", -14.31, -4.65, -1.58], ["Mo", -14.29, -7.79, 1.53], ["Mo", -12.71, -6.25, 0.02], ["Mo", -11.1, -4.74, -1.6], ["Mo", -12.7, -9.39, 3.13], ["Mo", -11.1, -7.87, 1.61], ["Mo", -9.52, -6.32, -0.05], ["Mo", -7.93, -4.7, -1.6], ["Mo", -6.35, -3.18, -3.12], ["Mo", -11.18, -11.05, 4.62], ["Mo", -9.49, -9.42, 3.11], ["Mo", -7.86, -7.78, 1.64], ["Mo", -6.29, -6.2, -0.35], ["Mo", -4.73, -4.68, -1.65], ["Mo", -3.2, -3.18, -3.15], ["Mo", -11.12, -14.13, 7.78], ["Mo", -9.48, -12.66, 6.28], ["Mo", -7.85, -10.99, 4.74], ["Mo", -6.31, -9.38, 3.23], ["Mo", -4.81, -7.75, 1.58], ["Mo", -3.19, -6.2, -0.09], ["Mo", -1.55, -4.67, -1.63], ["Mo", -7.92, -14.11, 7.88], ["Mo", -6.33, -12.55, 6.34], ["Mo", -4.72, -10.96, 4.8], ["Mo", -3.17, -9.41, 3.1], ["Mo", -1.6, -7.42, 1.46], ["Mo", 0.08, -6.19, -0.08], ["Mo", -3.14, -12.5, 6.36], ["Mo", -1.58, -10.97, 4.75], ["Mo", -0.01, -9.41, 3.06], ["Mo", 0.01, -12.48, 6.29], ["Mo", 1.56, -10.94, 4.69], ["Mo", -14.28, -4.65, 1.5], ["Mo", -12.66, -6.25, 3.13], ["Mo", -11.03, -4.74, 1.59], ["Mo", -9.4, -3.18, 0.04], ["Mo", -12.68, -9.38, 6.23], ["Mo", -11.04, -7.84, 4.75], ["Mo", -9.5, -6.27, 3.15], ["Mo", -7.88, -4.72, 1.59], ["Mo", -6.33, -3.11, 0.01], ["Mo", -11.17, -11.02, 7.82], ["Mo", -9.57, -9.8, 6.25], ["Mo", -7.96, -7.86, 4.82], ["Mo", -6.36, -6.27, 3.56], ["Mo", -4.82, -4.7, 1.57], ["Mo", -3.2, -3.1, -0.03], ["Mo", -1.6, -1.56, -1.6], ["Mo", -9.65, -12.53, 9.41], ["Mo", -7.97, -10.97, 7.89], ["Mo", -6.3, -9.42, 6.36], ["Mo", -4.75, -7.85, 4.77], ["Mo", -3.25, -6.2, 3.15], ["Mo", -1.66, -4.59, 1.47], ["Mo", -0.01, -3.1, -0.1], ["Mo", -1.59, -7.81, 4.32], ["Mo", 0.05, -6.19, 3.04], ["Mo", -12.69, -3.13, 3.13], ["Mo", -12.68, -6.17, 6.26], ["Mo", -11.08, -4.65, 4.68], ["Mo", -9.52, -3.12, 3.15], ["Mo", -7.92, -1.54, 1.65], ["Mo", -11.08, -10.85, -7.84], ["Mo", -6.33, -3.1, 3.19], ["Mo", -4.74, -1.57, 1.56], ["Mo", -11.12, -14.08, 10.96]]}, "run_times": ["relaxations with the learned potential PET-MAD, and not DFT, 5 runs (55 to 212 atoms): 24 to 41 s each on 4 vCPUs (AMD EPYC).", "PBEsol relaxation, in VASP, 8 runs (200 to 212 atoms): 533 to 7,701 s each on 32 vCPUs (AMD EPYC, Intel Xeon).", "r²SCAN single point with optical matrix elements, in VASP, 6 runs (200 to 212 atoms): 2,000 to 4,247 s each on 32 vCPUs (AMD EPYC, Intel Xeon).", "PBEsol single point with optical matrix elements, in VASP, 6 runs (200 to 212 atoms): 1,331 to 2,548 s each on 32 vCPUs (AMD EPYC, Intel Xeon).", "LDA single point with optical matrix elements, in VASP, 6 runs (200 to 212 atoms): 1,107 to 3,309 s each on 32 vCPUs (AMD EPYC)."]}